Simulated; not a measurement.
{"formula": "Tl3TmSc2Te6", "space_group": "C2/m", "property": "band gap", "method": {"name": "HSE06, without phonons or spin–orbit coupling", "program": "our DFT code", "known_error": "We have no test on a narrow gap among heavy atoms with 4f electrons in the core, and in our tests on 56 compounds of Tl, Pb or Bi, HSE06 without spin–orbit coupling missed the measured gap by 0.5 eV on average, and was usually too wide."}, "notes": ["Spin–orbit coupling, which is left out, may narrow or close this gap.", "In our tests on 202 insulators with thallium, it took 0.15 eV off the gap in the median, and up to 1.0.", "HSE06's band edges were sought on its k-mesh, at points where the ground state's bands lie at or near their edges, and where its own levels pointed to a narrower gap. So a place that symmetry doesn't fix is usually taken from those bands, and is only rough.", "Real 4f levels can lie within the gap, and absorb light below it.", "The gap with spin–orbit coupling isn't calculated, since our PAW files with 4f electrons in the core are only scalar-relativistic.", "Coordinates of k are in the reciprocal axes of the conventional cell.", "The remaining notes are on the crystal's structure and ground state.", "Tm is calculated as trivalent, with its 4f electrons held in the core, so their moment and levels are left out. Its PAW file is pslibrary's, regenerated with an added f projector that was set by agreement with VASP.", "Tm's empty 4f level may really lie below the conduction band, and narrow the gap."], "caution": "The crystal's structure or ground state is in some doubt; see the notes after the results.", "values": {"band_gap_eV": 0.67, "gap_type": "indirect", "valence_top_at": "zone-boundary point k = (0, 0, 0.5)", "conduction_bottom_at": "near k = (0.49, 0.5, −0.2)", "least_direct_gap_eV": 1.15, "least_direct_gap_at": "zone-boundary point k = (0, 0, 0.5)", "band_gap_with_spin_orbit_eV": null}, "structure": {"cell": {"a": 7.398, "b": 12.805, "c": 8.429, "beta": 106.99}, "sites": [["Tl", "2a", 0, 0, 0], ["Tl", "4g", 0, 0.3369, 0], ["Tm", "2d", 0, 0.5, 0.5], ["Sc", "4h", 0, 0.1671, 0.5], ["Te", "4i", 0.2266, 0, 0.705], ["Te", "8j", 0.2401, 0.3293, 0.7081]], "relaxed_in": "r²SCAN+rVV10", "starting_structure": "a calculated one from the Alexandria database"}, "ground_state": {"method": "r²SCAN+rVV10", "program": "our DFT code", "energy_above_hull_meV_per_atom": 2, "band_gap_eV": 0.34, "magnetic_order_without_4f_moments": "none"}, "notes_on_the_results": {"notes": ["The remaining notes are on the crystal's structure and ground state.", "A further run in VASP shows that spin–orbit coupling may open, close or invert a gap in the ground state."]}, "run_times": {"this_property": ["Our DFT code, HSE06 single point with band energies (12 atoms, 45 k-points, bands at 8 k-points): 13 min on 16 vCPUs (Intel Xeon)."]}}